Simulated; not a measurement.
{"formula": "Bi2Se3", "space_group": "R-3m", "property": "Seebeck coefficient against doping and temperature", "of": {"carriers": "holes"}, "method": {"name": "Boltzmann equation at a constant relaxation time, on r²SCAN's bands with spin–orbit coupling and without rVV10", "program": "The DFT code and BoltzTraP2 26.3.1", "known_error": "In our tests on six undoped semimetals at 300 K, it had the wrong sign in four, and missed the measured coefficients by 9 to 177 μV/K. In our tests on 18 doped crystals with gaps under 1 eV in r²SCAN, it missed 76 measured coefficients by 24 μV/K in the median, and nine in ten by under 100. Our checks add no k-points between the lines that a note describes, so a value can occasionally be off by several times what they show, above all where many bands cross near an edge, as in a supercell."}, "notes": ["The undoped values hang on the gap, and the coefficient above all on the assumption that electrons and holes have the same relaxation time.", "Each mass is that of one parabolic band with as many holes and the same conductivity or Seebeck coefficient. Those are of the holes alone, and count the undoped crystal's own among them.", "The values without an axis are for grains of all orientations side by side.", "While one sign of carrier conducts, the coefficient depends on how the relaxation time changes with energy, and not on its length. The second set of values has scattering in proportion to the density of states, which in doped crystals missed measurements by more, nearly always falling short, and sometimes had the wrong sign.", "Doping only moves the Fermi level in the static crystal's bands, which is crude at 10²¹ per cm³. Phonon drag and polarons are left out, and whether the crystal can be so doped or so heated isn't calculated.", "The remaining notes are on the crystal's structure and ground state.", "Without spin–orbit coupling, the gap in r²SCAN+rVV10 of a compound of Pb, Bi or Po can be far wider than the real one, as it is in PbTe and Bi₂Te₃.", "With spin–orbit coupling a gap in r²SCAN+rVV10 is usually too narrow, so it needn't be nearer the real one than the gap without."], "caution": "Some of these results are doubtful; see the notes after them.", "structure": {"cell": {"a": 4.144, "c": 29.347}, "sites": [["Bi", "6c", 0, 0, 0.3992], ["Se", "3a", 0, 0, 0], ["Se", "6c", 0, 0, 0.2145]], "relaxed_in": "r²SCAN+rVV10", "starting_structure": "a measured one from the Crystallography Open Database"}, "values": {"net_doping_per_cm3": [1e+18, 1e+19, 1e+20, 1e+21], "seebeck_coefficient_microvolt_per_K": {"300 K": [118, 202, 152, 43], "600 K": [-12, 171, 232, 96], "900 K": [-11, 42, 248, 144]}, "seebeck_coefficient_with_scattering_by_density_of_states_microvolt_per_K": {"300 K": [-40, -11, 5, 18], "600 K": [-67, -68, -15, 27], "900 K": [-61, -65, -58, 23]}, "seebeck_coefficient_by_axis_microvolt_per_K": {"a": {"300 K": [108, 204, 147, 40], "600 K": [-36, 147, 225, 90], "900 K": [-42, 7, 232, 138]}, "c": {"300 K": [166, 195, 176, 54], "600 K": [161, 294, 261, 112], "900 K": [232, 271, 311, 165]}}, "conductivity_over_relaxation_time_1e18_per_ohm_m_s": {"300 K": [0.18, 0.81, 6.4, 45], "600 K": [1.0, 1.1, 5.6, 41], "900 K": [2.8, 2.7, 5.2, 38]}, "conductivity_over_relaxation_time_by_axis_1e18_per_ohm_m_s": {"a": {"300 K": [0.23, 1.0, 7.9, 51], "600 K": [1.3, 1.3, 6.7, 46], "900 K": [3.7, 3.5, 6.2, 42]}, "c": {"300 K": [0.093, 0.43, 3.3, 33], "600 K": [0.36, 0.52, 3.4, 31], "900 K": [0.94, 1.1, 3.4, 29]}}, "undoped_seebeck_coefficient_microvolt_per_K": {"300 K": -66, "600 K": -34, "900 K": -16}, "undoped_seebeck_coefficient_with_scattering_by_density_of_states_microvolt_per_K": {"300 K": -65, "600 K": -66, "900 K": -60}, "undoped_seebeck_coefficient_by_axis_microvolt_per_K": {"a": {"300 K": -79, "600 K": -56, "900 K": -47}, "c": {"300 K": 17, "600 K": 138, "900 K": 226}}, "undoped_conductivity_over_relaxation_time_1e18_per_ohm_m_s": {"300 K": 0.18, "600 K": 1.0, "900 K": 2.8}, "undoped_conductivity_over_relaxation_time_by_axis_1e18_per_ohm_m_s": {"a": {"300 K": 0.23, "600 K": 1.4, "900 K": 3.8}, "c": {"300 K": 0.075, "600 K": 0.36, "900 K": 0.93}}, "undoped_carriers_of_each_sign_per_cm3": {"300 K": 4.8e+17, "600 K": 4.7e+18, "900 K": 1.8e+19}, "fermi_level_below_the_valence_band_top_eV": {"300 K": [0.0, 0.07, 0.17, 0.32], "600 K": [-0.05, -0.01, 0.12, 0.31], "900 K": [-0.09, -0.07, 0.05, 0.27]}, "conductivity_mass_in_electron_masses": {"300 K": [0.26, 0.35, 0.44, 0.63], "600 K": [0.45, 0.46, 0.51, 0.68], "900 K": [0.58, 0.58, 0.61, 0.75]}, "seebeck_mass_in_electron_masses": {"300 K": [0.25, 0.47, 1.3, 1.5], "600 K": [1.0, 1.1, 1.4, 1.7], "900 K": [1.5, 1.5, 1.6, 1.9]}, "highest_power_factor_over_relaxation_time_1e10_W_per_m_K2_s": {"300 K": 19, "600 K": 42, "900 K": 79}, "doping_at_that_power_factor_per_cm3": {"300 K": 2e+20, "600 K": 4e+20, "900 K": 1e+21}, "seebeck_coefficient_at_that_power_factor_microvolt_per_K": {"300 K": 113, "600 K": 145, "900 K": 144}, "gap_of_these_bands_eV": 0.02}, "ground_state": {"method": "r²SCAN+rVV10", "program": "dft", "energy_above_hull_meV_per_atom": 0, "magnetic_order": "none"}, "notes_on_the_results": {"notes": ["The undoped crystal's own electrons and holes change the coefficient by 10 μV/K or more up to 10¹⁸ per cm³ at 300 K, up to 10¹⁹ at 600 K and up to 10²⁰ at 900 K, and the second set's often at heavier doping and lower temperature too. Those values, of which some even have their sign reversed, hang on the gap, and on giving electrons and holes the same relaxation time. r²SCAN usually makes a gap too narrow. HSE06 gives these bands a gap of 0.09 eV.", "The bands have a gap of 0.02 eV, against a gap of 0.64 eV without spin–orbit coupling. A narrow gap or an overlap can change much with the method, and these results with it.", "Within 0.3 eV of their top, the valence bands have maxima at Γ (one valley).", "The sums count the calculated bands' states within 1.2 eV of the band edges, with BoltzTraP2's limit on the Fermi function's argument (fd._FD_XMAX) set to 60. For the second set, our script finds the mean squared velocity at each energy in bins of 0.005 meV, on up to eight randomly shifted k-meshes.", "BoltzTraP2 interpolated the bands from 940 k-points that symmetry leaves distinct, and misses further points near the edges by about 1 meV. The crystal's lattice planes lie up to 9.8 Å apart, so each k-point near a band edge was put on a line of 16 across the zone, at right angles to those planes. As a check, the sums were repeated with lines of half as many, and with a Fourier series that is smoother from one line to the next, and on a coarser mesh of the interpolated bands, each time with other random shifts. That changes the given tables of Seebeck coefficients and conductivities by 4% or less, with a coefficient's size taken as at least 86 μV/K and at most 500.", "The highest power factor is sought among the dopings of 10¹⁷ to 10²¹ per cm³ that give the coefficient the carriers' own sign, and leave the Fermi level within 0.5 eV of the gap. At 900 K it is still rising at one of those limits."]}, "run_times": {"this_property": ["r²SCAN single point, 2 runs (5 atoms): 3 s (100 k-points) and 5 s (338 k-points) on 4 vCPUs (Intel Xeon).", "r²SCAN single point with band energies, 2 runs (5 atoms, 200 k-points): 5 s (bands at 7 k-points) and 8 s (bands at 104 k-points) on 4 vCPUs (Intel Xeon).", "r²SCAN+SOC single point with band energies, 2 runs (5 atoms, 121 k-points): 25 s (bands at 42 k-points) and 37 s (bands at 116 k-points) on 16 vCPUs (AMD EPYC).", "r²SCAN+SOC single point with band energies, 6 runs (5 atoms, 121 k-points): from 33 s (bands at 12 k-points) to 4.8 min (bands at 195 k-points) on 4 vCPUs, summing to 19 min.", "BoltzTraP2, band interpolation and Boltzmann transport, 4 runs (5 atoms, 5 bands): from 40 s (520 irreducible k-points) to 74 s (940 irreducible k-points) on 4 vCPUs (AMD EPYC), summing to 3.7 min.", "BoltzTraP2, band interpolation and search for valleys (5 atoms, 5 bands, 167 irreducible k-points): 12 s on 4 vCPUs (AMD EPYC).", "Together these used 1.8 vCPU-hours."]}}